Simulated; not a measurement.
{"formula": "Pt4Ge3Si", "space_group": "Pm", "property": "electric field gradients and quadrupole couplings", "method": {"name": "r²SCAN", "program": "dft", "known_error": "These runs use's own PAW data, which differ from the ground state's."}, "notes": ["The gradients are for atoms at rest. Vzz is the tensor's principal value of largest size. A coupling is the size of eQVzz/h, for the isotope's tabulated quadrupole moment Q (Stone, IAEA, INDC(NDS)-0833, 2021). A site's number counts its element's sites in the structure's order.", "Spin–orbit coupling is left out, which can move the gradients at and beside Pt. In our tests it moved some heavy elements' by next to nothing, and Bi's in Bi₂Se₃ by over half."], "caution": "Some of these results are doubtful; see the notes after them.", "structure": {"cell": {"a": 5.742, "b": 3.679, "c": 6.094, "beta": 90.15}, "sites": [["Pt", "1a", 0, 0, 0], ["Pt", "1a", 0.4855, 0, 0.1043], ["Pt", "1b", 0.006, 0.5, 0.6256], ["Pt", "1b", 0.4973, 0.5, 0.5052], ["Ge", "1a", 0.1807, 0, 0.3962], ["Ge", "1a", 0.6826, 0, 0.7236], ["Ge", "1b", 0.8098, 0.5, 0.2227], ["Si", "1b", 0.3112, 0.5, 0.8932]], "relaxed_in": "r²SCAN", "starting_structure": "a calculated one from the Open Quantum Materials Database"}, "values": {"sites": {"Pt1": {"Vzz_1e21_V_per_m2": 5.09, "asymmetry": 0.36, "Vzz_axis": "along b"}, "Pt2": {"Vzz_1e21_V_per_m2": 7.15, "asymmetry": 0.34, "Vzz_axis": "along b"}, "Pt3": {"Vzz_1e21_V_per_m2": -5.94, "asymmetry": 0.82, "Vzz_axis": "along c"}, "Pt4": {"Vzz_1e21_V_per_m2": 5.54, "asymmetry": 0.86, "Vzz_axis": "along b"}, "Ge1": {"Vzz_1e21_V_per_m2": -6.85, "asymmetry": 0.99, "isotope": "73Ge", "quadrupole_coupling_size_MHz": 32.5, "highest_NQR_line_MHz": 4.96}, "Ge2": {"Vzz_1e21_V_per_m2": -7.59, "asymmetry": 0.78, "isotope": "73Ge", "quadrupole_coupling_size_MHz": 36.0, "highest_NQR_line_MHz": 5.69}, "Ge3": {"Vzz_1e21_V_per_m2": -8.37, "asymmetry": 0.94, "isotope": "73Ge", "quadrupole_coupling_size_MHz": 39.7, "highest_NQR_line_MHz": 6.11}, "Si": {"Vzz_1e21_V_per_m2": -3.34, "asymmetry": 0.97}}}, "ground_state": {"method": "r²SCAN", "program": "dft", "energy_above_hull_meV_per_atom": 22, "magnetic_order": "none"}, "notes_on_the_results": {"notes": ["By Löwdin's projections in the DFT code, Pt2's d orbitals hold 8.96 electrons, and dxy + dx²−y² − (dxz + dyz)/2 − dz² is 0.00, with z along the axis of Vzz; Pt3's d orbitals hold 8.96 electrons, and dxy + dx²−y² − (dxz + dyz)/2 − dz² is +0.03, with z along the axis of Vzz; Pt4's d orbitals hold 8.96 electrons, and dxy + dx²−y² − (dxz + dyz)/2 − dz² is −0.03, with z along the axis of Vzz. These counts move charge from anions to cations, so they compare only between sites with like neighbours, and to about 0.03 electron. A positive imbalance makes Vzz more positive, but uneven p orbitals, which aren't counted, often outweigh it.", "The gradient at Pt1, Pt2, Pt3 and Pt4 is what is left of large parts that cancel.", "At Ge1, Ge2, Ge3 and Si, a coarser mesh of k-points may change the gradient by up to a quarter, or by 0.04 × 10²¹ V/m² where it is small.", "We haven't compared a gradient at Pt1, Pt2, Pt3 and Pt4 with measurement, so the known error doesn't cover it.", "Where the asymmetry is near 1, Vzz's sign and axis say little."]}, "run_times": {"this_property": ["r²SCAN single point with electric field gradients (8 atoms, 2,940 k-points): 2.2 min on 16 vCPUs (Intel Xeon).", "r²SCAN single point with electric field gradients on a coarser k-mesh as a check (8 atoms, 1,456 k-points): 3.9 min on 4 vCPUs (Intel Xeon).", "r²SCAN single point (8 atoms, 672 k-points): 19 s on 16 vCPUs (AMD EPYC).", "Together these used 56 vCPU-minutes."]}}